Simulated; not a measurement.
{"material": "amorphous SiO₂/largely crystalline HfO₂ with an oxide layer of 50% Sr and 50% Y", "family": "dipole layers between amorphous silica and largely crystalline hafnia", "design": {"dopant": "Sr", "codopant": "Y", "share": 50}, "added_cations_1e14_per_cm2": {"Sr": 3.63, "Y": 3.63}, "method": "Learned potentials made this structure. NEP89 quenched the two films, and PET-MAD relaxed them, and then, with every mass set to 25 u, melted the middle of the stack at 5000 K, held it at 3200 K for 4.5 ps, cooled it to 1400 K in 9 ps and then to 100 K, and relaxed it. r²SCAN at 500 eV (PAW, Γ point, dipole correction) then relaxed it for up to 12 steps, towards 0.12 eV/Å. Atoms tagged 0 stayed where the potentials put them, and those tagged 2 moved as one body. The undoped stacks' and crystalline oxides' values were calculated beforehand in the DFT code, with the same PAW files. A threshold shift is the vacuum step of a blank, which is the same stack with a layer of HfO₂, less this stack's.", "check_against_measurements": "This method missed its check: for six elements, differences between mean shifts were 0.32 V off, where 0.25 was allowed and predicting no change gives 0.44. That supports a large change's direction, and not its size. The other quantities are unchecked. Measured with Sr alone, in other stacks: the most negative of five caps of unknown dose (Kirsch et al., Applied Physics Letters, 2008), whose shifts were 0.25 to 0.6 V in size (Sivasubramani et al., VLSI Symposium 2007). Measured with Y alone, in other stacks: −0.14 V for 0.1 nm of its oxide, and −0.22 V for 0.7 nm (Zheng et al., IEEE Transactions on Electron Devices, 2022).", "limits": "There is no silicon channel, gate metal or fixed charge, and the layer was put at the interface by hand. The potentials have no explicit long-range electrostatics. PET-MAD's energies favour large dipoles more than r²SCAN's do, so it probably exaggerates differences between layers. The slab's free faces can set its gap. The melt's height is fixed by an assumed volume for each oxide, which the added thickness mostly repeats.", "note": "This is one small glass. Its step scatters from glass to glass by 0.6 to 1.2 V, depending on the layer, so only the mean of many is a prediction. A state's shares are as the DFT code divides it among the atoms, and another division would give other shares.", "zero_of_the_shifts": "The blank only adds HfO₂ to HfO₂, which should shift nothing, yet its vacuum step lies 0.26 ± 0.05 V from that of the stack with no layer, for an unknown cause. So the zero of these shifts is unsure by about that much, and those from the blank were mostly more negative than the measured ones.", "threshold_shift_of_all_cells_V": {"mean": -0.611, "standard_error": 0.078, "cells": 128, "mean_from_the_stack_with_no_layer": -0.346}, "r2SCAN": {"vacuum_step_hafnia_less_silica_eV": 0.136, "slab_gap_eV": 3.528, "highest_filled_state_shares": {"Si": 0.0, "O": 0.95, "Hf": 0.05, "Sr": 0.0, "Y": 0.0}, "lowest_empty_state_shares": {"Si": 0.25, "O": 0.66, "Hf": 0.01, "Sr": 0.07, "Y": 0.01}, "threshold_shift_V": -1.68, "largest_force_left_eV_per_angstrom": 0.066, "dopants": {"Sr": {"effective_coordination_number": 5.18, "oxygen_bond_angstrom": 2.581, "share_of_its_oxygens_on_Si": 0.59, "share_of_its_oxygens_on_Hf": 0.35}, "Y": {"effective_coordination_number": 5.19, "oxygen_bond_angstrom": 2.259, "share_of_its_oxygens_on_Si": 0.17, "share_of_its_oxygens_on_Hf": 0.72}}, "Si_O_Si_bridges": 44, "oxygens_on_one_Si": 8, "O_O_bonds": 0}, "structure_from_the_learned_potentials": {"cell_angstrom": [10.5, 10.5, 29.0], "elements": "Si O Si Si Si O O O O Si O O Si O O O O O Si O O Si O O Si Si O Si O Si O O O O Si O O Si O Si O O O Si Si O Si Si Si O Si O O O Si O O O O O O O O Si O O O O O Si O O Hf O Hf O O O O O O Hf O O O Hf Hf O Hf O O Hf Hf Hf O O Hf O Hf O O Hf Hf Hf O Hf O O O Hf O O Hf Hf Hf O O O O O O Hf O O Hf O O O O O O O O O O Hf O O Hf Hf O O O O Sr Y O Y O Sr Sr O Y O O O O O Sr O Y O", "tags": "000010011100010000011100110110011101101110000110110000111001101111001000221212122212212122222111211121122122221122122121122111222221111112111111111111111111111111", "positions_angstrom": [[8.664, 9.329, 6.158], [10.185, 8.838, 6.097], [7.684, 6.596, 6.011], [7.259, 2.282, 8.437], [9.431, 8.795, 10.854], [2.057, 10.131, 6.079], [5.978, 1.662, 7.644], [2.801, 5.167, 11.437], [5.059, 4.326, 12.769], [2.675, 2.318, 9.094], [9.453, 3.037, 5.165], [3.985, 9.291, 7.555], [4.941, 5.082, 6.185], [0.419, 9.174, 10.368], [10.035, 4.465, 7.414], [1.264, 8.725, 8.143], [8.048, 9.364, 7.678], [1.68, 3.224, 8.211], [7.469, 8.053, 8.478], [1.191, 0.166, 12.498], [3.166, 7.862, 9.556], [1.611, 9.517, 13.584], [6.226, 5.941, 5.668], [8.746, 0.332, 5.548], [5.183, 4.376, 9.152], [4.351, 5.398, 11.867], [8.416, 2.32, 7.322], [8.374, 1.204, 11.214], [4.047, 3.203, 9.432], [5.539, 1.998, 6.098], [4.389, 0.881, 5.827], [0.69, 5.264, 20.126], [1.026, 6.863, 10.256], [7.8, 1.449, 9.707], [3.386, 0.126, 6.869], [2.063, 1.771, 10.529], [0.454, 5.642, 12.427], [2.026, 5.938, 6.032], [8.594, 10.058, 11.411], [4.431, 8.219, 13.641], [6.663, 3.698, 9.029], [6.88, 1.986, 5.175], [7.811, 8.13, 5.41], [4.512, 8.522, 8.856], [0.859, 4.606, 8.328], [9.906, 1.769, 11.323], [0.968, 1.68, 11.847], [1.22, 8.806, 6.522], [1.266, 5.493, 11.066], [5.164, 5.471, 10.398], [9.922, 4.499, 5.785], [8.8, 5.603, 5.389], [1.813, 5.718, 7.633], [5.887, 7.891, 8.337], [10.212, 6.928, 13.102], [0.587, 4.548, 9.937], [1.521, 10.044, 15.087], [4.932, 5.23, 7.788], [3.539, 5.602, 5.566], [3.205, 9.227, 13.228], [7.267, 1.516, 12.328], [0.9, 5.006, 5.268], [5.084, 9.36, 10.154], [1.564, 8.193, 9.593], [8.302, 8.076, 9.848], [9.237, 7.693, 12.023], [4.967, 3.49, 5.874], [1.839, 7.519, 5.779], [0.86, 8.076, 13.396], [8.409, 1.913, 5.751], [7.998, 6.759, 7.626], [3.024, 1.074, 8.112], [6.199, 5.186, 22.31], [7.311, 3.436, 22.019], [4.863, 10.381, 19.672], [10.032, 10.434, 21.822], [6.375, 1.584, 15.662], [7.641, 1.687, 23.833], [6.427, 5.33, 16.24], [4.832, 1.684, 23.785], [10.031, 3.429, 21.817], [3.535, 10.434, 23.408], [9.226, 1.224, 15.829], [2.062, 10.433, 22.016], [7.312, 10.439, 22.02], [1.65, 5.192, 18.156], [0.947, 1.684, 22.298], [0.519, 3.442, 18.241], [0.949, 8.684, 22.301], [2.39, 8.685, 23.831], [2.39, 1.686, 23.824], [8.787, 3.434, 23.406], [0.949, 5.182, 22.3], [9.632, 3.485, 19.673], [8.636, 8.673, 19.996], [5.841, 7.151, 18.065], [6.2, 8.688, 22.308], [0.554, 6.901, 18.106], [9.881, 6.989, 19.74], [5.7, 5.172, 20.008], [4.783, 10.437, 21.825], [4.666, 6.204, 16.437], [1.871, 1.942, 18.466], [8.786, 10.436, 23.408], [7.643, 5.185, 23.835], [4.554, 7.161, 19.66], [10.084, 1.685, 23.778], [4.833, 5.185, 23.784], [2.061, 6.934, 22.017], [6.196, 1.687, 22.309], [8.794, 10.074, 17.917], [8.785, 1.662, 19.556], [3.535, 6.933, 23.409], [3.533, 3.434, 23.408], [9.98, 10.389, 19.7], [10.03, 6.933, 21.818], [4.833, 8.684, 23.781], [2.136, 1.965, 16.497], [2.39, 5.184, 23.83], [9.301, 6.33, 14.225], [8.482, 3.76, 17.854], [8.789, 6.934, 23.409], [7.643, 8.69, 23.835], [3.778, 1.302, 18.776], [4.793, 3.25, 19.629], [2.954, 3.722, 19.022], [4.782, 6.934, 21.825], [10.085, 5.182, 23.774], [4.782, 3.434, 21.826], [2.062, 3.436, 22.013], [10.085, 8.679, 23.777], [0.78, 1.644, 20.224], [6.054, 8.617, 20.169], [6.071, 10.234, 18.041], [5.889, 1.643, 20.249], [7.376, 8.672, 18.488], [8.546, 5.254, 19.9], [7.311, 6.938, 22.025], [10.402, 10.313, 16.382], [7.14, 5.141, 18.309], [3.596, 8.836, 19.449], [0.608, 8.674, 20.242], [5.931, 3.416, 18.062], [3.486, 6.196, 18.134], [4.081, 0.518, 16.11], [2.151, 3.363, 14.884], [1.167, 5.125, 16.209], [7.639, 1.693, 17.507], [5.737, 9.148, 13.38], [6.503, 7.891, 11.496], [4.651, 0.866, 12.089], [4.494, 6.926, 12.568], [5.596, 3.434, 14.756], [3.984, 2.063, 14.232], [0.848, 0.13, 18.155], [4.331, 7.735, 15.168], [1.309, 2.788, 12.918], [3.906, 4.636, 15.53], [7.736, 0.061, 14.316], [8.4, 6.928, 17.938], [9.855, 6.652, 16.248], [9.508, 8.739, 15.671]]}, "structure_after_r2SCAN": {"cell_angstrom": [10.5, 10.5, 29.0], "elements": "Si O Si Si Si O O O O Si O O Si O O O O O Si O O Si O O Si Si O Si O Si O O O O Si O O Si O Si O O O Si Si O Si Si Si O Si O O O Si O O O O O O O O Si O O O O O Si O O Hf O Hf O O O O O O Hf O O O Hf Hf O Hf O O Hf Hf Hf O O Hf O Hf O O Hf Hf Hf O Hf O O O Hf O O Hf Hf Hf O O O O O O Hf O O Hf O O O O O O O O O O Hf O O Hf Hf O O O O Sr Y O Y O Sr Sr O Y O O O O O Sr O Y O", "tags": "000010011100010000011100110110011101101110000110110000111001101111001000221212122212212122222111211121122122221122122121122111222221111112111111111111111111111111", "positions_angstrom": [[8.664, 9.329, 6.158], [10.185, 8.838, 6.097], [7.684, 6.596, 6.011], [7.259, 2.282, 8.437], [9.41, 8.763, 10.848], [2.057, 10.131, 6.079], [5.978, 1.662, 7.644], [2.777, 5.061, 11.38], [5.021, 4.266, 12.76], [2.67, 2.311, 9.092], [9.453, 3.037, 5.165], [3.985, 9.291, 7.555], [4.941, 5.082, 6.185], [0.398, 9.13, 10.354], [10.035, 4.465, 7.414], [1.264, 8.725, 8.143], [8.048, 9.364, 7.678], [1.68, 3.224, 8.211], [7.469, 8.053, 8.478], [1.103, 0.136, 12.456], [3.164, 7.85, 9.527], [1.514, 9.468, 13.527], [6.226, 5.941, 5.668], [8.746, 0.332, 5.548], [5.18, 4.362, 9.148], [4.309, 5.328, 11.852], [8.416, 2.32, 7.322], [8.327, 1.154, 11.18], [4.051, 3.184, 9.413], [5.539, 1.998, 6.098], [4.389, 0.881, 5.827], [0.397, 5.103, 20.013], [1.059, 6.829, 10.263], [7.762, 1.39, 9.668], [3.386, 0.126, 6.869], [2.041, 1.736, 10.501], [0.45, 5.595, 12.419], [2.026, 5.938, 6.032], [8.569, 10.016, 11.411], [4.312, 8.161, 13.572], [6.67, 3.699, 9.021], [6.88, 1.986, 5.175], [7.811, 8.13, 5.41], [4.512, 8.522, 8.856], [0.859, 4.606, 8.328], [9.858, 1.72, 11.216], [0.9, 1.64, 11.783], [1.22, 8.806, 6.522], [1.248, 5.442, 11.058], [5.156, 5.435, 10.401], [9.922, 4.499, 5.785], [8.8, 5.603, 5.389], [1.813, 5.718, 7.633], [5.887, 7.891, 8.337], [10.151, 6.862, 13.06], [0.527, 4.542, 9.917], [1.384, 9.951, 15.038], [4.932, 5.23, 7.788], [3.539, 5.602, 5.566], [3.102, 9.185, 13.147], [7.205, 1.473, 12.268], [0.9, 5.006, 5.268], [5.079, 9.34, 10.157], [1.56, 8.168, 9.591], [8.283, 8.063, 9.839], [9.196, 7.619, 11.964], [4.967, 3.49, 5.874], [1.839, 7.519, 5.779], [0.783, 8.024, 13.325], [8.409, 1.913, 5.751], [7.998, 6.759, 7.626], [3.024, 1.074, 8.112], [5.888, 5.019, 22.197], [7.0, 3.269, 21.907], [4.572, 10.224, 19.567], [9.721, 10.266, 21.709], [6.172, 1.439, 15.552], [7.331, 1.52, 23.721], [6.173, 5.225, 16.146], [4.522, 1.516, 23.673], [9.72, 3.262, 21.705], [3.224, 10.266, 23.296], [9.043, 1.104, 15.757], [1.752, 10.265, 21.904], [7.002, 10.271, 21.908], [1.376, 5.049, 18.062], [0.637, 1.516, 22.186], [0.236, 3.303, 18.124], [0.638, 8.516, 22.189], [2.08, 8.517, 23.719], [2.079, 1.519, 23.712], [8.476, 3.266, 23.294], [0.638, 5.015, 22.187], [9.357, 3.325, 19.567], [8.335, 8.526, 19.894], [5.557, 7.017, 17.967], [5.889, 8.52, 22.195], [0.271, 6.747, 18.011], [9.583, 6.837, 19.64], [5.417, 5.003, 19.885], [4.472, 10.269, 21.713], [4.422, 6.126, 16.354], [1.588, 1.806, 18.364], [8.476, 10.268, 23.296], [7.333, 5.017, 23.723], [4.262, 7.015, 19.562], [9.774, 1.517, 23.666], [4.523, 5.018, 23.672], [1.75, 6.766, 21.905], [5.886, 1.519, 22.196], [8.537, 9.901, 17.782], [8.504, 1.497, 19.447], [3.225, 6.765, 23.297], [3.222, 3.266, 23.296], [9.705, 10.225, 19.591], [9.719, 6.765, 21.705], [4.522, 8.516, 23.669], [1.88, 1.846, 16.398], [2.079, 5.016, 23.718], [9.184, 6.223, 14.108], [8.194, 3.59, 17.758], [8.478, 6.767, 23.297], [7.332, 8.523, 23.723], [3.49, 1.144, 18.662], [4.512, 3.092, 19.511], [2.673, 3.572, 18.92], [4.471, 6.767, 21.712], [9.774, 5.014, 23.662], [4.471, 3.266, 21.714], [1.751, 3.268, 21.901], [9.774, 8.512, 23.665], [0.485, 1.497, 20.107], [5.758, 8.466, 20.056], [5.789, 10.083, 17.923], [5.598, 1.48, 20.126], [7.092, 8.522, 18.386], [8.252, 5.093, 19.797], [7.0, 6.77, 21.912], [10.196, 10.178, 16.288], [6.868, 4.974, 18.22], [3.307, 8.679, 19.338], [0.311, 8.508, 20.119], [5.631, 3.257, 17.915], [3.207, 6.058, 18.023], [3.851, 0.413, 16.045], [1.929, 3.291, 14.83], [0.899, 5.001, 16.111], [7.383, 1.514, 17.428], [5.633, 9.061, 13.315], [6.474, 7.78, 11.489], [4.584, 0.841, 12.106], [4.398, 6.866, 12.512], [5.394, 3.355, 14.787], [3.789, 1.994, 14.17], [0.595, -0.021, 18.065], [4.15, 7.682, 15.093], [1.185, 2.783, 12.821], [3.655, 4.568, 15.449], [7.572, -0.014, 14.24], [8.112, 6.783, 17.837], [9.59, 6.516, 16.169], [9.331, 8.612, 15.524]]}, "run_times": ["melt and quench of 2 cells with the learned potential PET-MAD, 64 runs (162 atoms): 1,998 to 7,492 s each on 4 vCPUs (AMD EPYC, Intel Xeon).", "r²SCAN relaxation, 128 runs (162 atoms): 122 to 1,138 s each on 16 vCPUs (AMD EPYC, Intel Xeon).", "HSE06 single point, 4 runs (162 atoms): 464 to 1,174 s each on 16 vCPUs (AMD EPYC, Intel Xeon)."]}